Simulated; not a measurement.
{"formula": "Ca3TaO6", "space_group": "R-3", "property": "Bader charges", "method": {"name": "r²SCAN, with Bader's analysis of the density", "program": "our DFT code", "known_error": "In our tests on over 100 crystals, our DFT code's and VASP's mean charges of an element differed by 0.01 e in the median, and by about 0.3 e at most, in perchlorates, where our DFT code's match a calculation with all the electrons."}, "notes": ["A Bader charge is not an oxidation state: in a salt it's usually smaller, and in an alloy it also counts how the atoms share the space.", "Our own script averages the atoms' charges, and gives any maximum of the density on a bond between two like atoms of a non-metal or metalloid to those atoms.", "Electrons between the atoms, as in an electride, count as an atom's unless the density has a maximum there.", "The values leave out spin–orbit coupling.", "The remaining notes are on the crystal's structure and ground state.", "Without a U, r²SCAN can turn an insulating oxide or halide with moments into a metal.", "r²SCAN can give a metal moments that are too large, or that the real one lacks, and can choose the wrong order."], "caution": "The crystal's structure or ground state is in some doubt; see the notes after the results.", "values": {"mean_charges_e": {"Ca": 1.59, "Ta": 3.0, "O": -1.3}, "mean_basin_volumes_Å3": {"Ca": 12.1, "Ta": 9.0, "O": 16.3}}, "structure": {"cell": {"a": 9.479, "c": 11.057}, "sites": [["Ca", "18f", 0.0396, 0.2688, 0.206], ["Ta", "3a", 0, 0, 0], ["Ta", "3b", 0, 0, 0.5], ["O", "18f", 0.0259, 0.179, 0.892], ["O", "18f", 0.0284, 0.1905, 0.4038]], "relaxed_in": "r²SCAN", "starting_structure": "a calculated one from the Alexandria database"}, "ground_state": {"method": "r²SCAN", "program": "our DFT code", "energy_above_hull_meV_per_atom": 93, "magnetic_order": "ferromagnetic", "kind_of_order_is_decided_in_this_method": false}, "notes_on_the_results": {"notes": ["The remaining notes are on the crystal's structure and ground state.", "The magnetic order is undecided, since the lowest states are too close to rank with confidence."]}, "run_times": {"this_property": ["Our DFT code, r²SCAN single point with Bader charges (20 atoms, 324 k-points, spin-polarised): 47 s on 16 vCPUs (AMD EPYC)."]}}